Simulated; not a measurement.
{"formula": "ScRh2IrB", "space_group": "P4/mmm", "property": "orbital make-up of the electronic states", "method": {"name": "r²SCAN, with Löwdin's projections of the states", "program": "our DFT code", "known_error": "In our tests on 61 crystals, our DFT code and VASP agreed within 0.05 eV on a centre and 1 point on a share nine times in ten, but another choice of orbitals often changes a share by 10 to 60% of itself, and typically moves a centre by 0.1 eV, or by 0.3 for an early metal's d and 0.7 for a metal's p."}, "notes": ["Our DFT code projects the states on free atoms' orbitals, made orthogonal by Löwdin's method, and our own script averages over energy, so counts and shares are approximate.", "A shell's centre is the mean energy of the middle 80% of its filled states, over all its element's atoms, and its marks are the means around their 10% and 90% points. Its count includes its share of the bonds, so a formally empty shell has one too.", "Energies are from the Fermi level, and states are counted down to −12 eV, or −17 for Sc 3d and B 2p. A shell may have gaps between its marks, so its centre is a mean and needn't be a level. Weight in a distant band can pull a mark far out, and the centre too.", "Densities of states are of both spins, and are converged to about 5%, except beside narrow peaks and in dips. Those at the Fermi level are averaged over about 0.1 eV, so beside a steep edge they take in its tail.", "The rest of the states lies in shells that aren't named, such as most elements' outer s, or in no orbital, as between the atoms. Most metals' empty p shells aren't projected on, so their neighbours' counts and shares take in part of that weight.", "The d shell of Sc is wide enough to take in part of the neighbours' states, so its weight in the filled states and at the Fermi level can be too high.", "These states are calculated without spin–orbit coupling, which would split Ir 5d."], "structure": {"cell": {"a": 4.101, "c": 4.098}, "sites": [["Sc", "1a", 0, 0, 0], ["Rh", "2e", 0, 0.5, 0.5], ["Ir", "1c", 0.5, 0.5, 0], ["B", "1d", 0.5, 0.5, 0.5]], "relaxed_in": "r²SCAN", "starting_structure": "a calculated one from the Alexandria database"}, "values": {"filled_shells": {"Sc 3d": {"electrons_per_atom": 1.7, "centre_eV": -2.63, "lower_mark_eV": -4.8, "upper_mark_eV": -0.9}, "Rh 4d": {"electrons_per_atom": 8.3, "centre_eV": -2.9, "lower_mark_eV": -5.6, "upper_mark_eV": -1.0}, "Ir 5d": {"electrons_per_atom": 8.0, "centre_eV": -3.15, "lower_mark_eV": -5.8, "upper_mark_eV": -1.0}, "B 2p": {"electrons_per_atom": 2.5, "centre_eV": -5.04, "lower_mark_eV": -7.2, "upper_mark_eV": -1.7}}, "states_at_the_fermi_level_per_eV_per_atom": 0.59, "mean_states_per_eV_per_atom_in_ranges_from_the_fermi_level": {"−1.5 to 0 eV": 0.78, "−0.3 to 0 eV": 0.5, "0 to 0.3 eV": 0.55, "0 to 1.5 eV": 0.31}, "shares_at_the_fermi_level_percent": {"Rh 4d": 68, "Ir 5d": 27, "Sc 3d": 1, "B 2p": 1, "the rest": 3}, "states_at_the_fermi_level_per_eV_per_atom_of_its_element": {"Sc 3d": 0.037, "Rh 4d": 1.01, "Ir 5d": 0.81, "B 2p": 0.019}}, "ground_state": {"method": "r²SCAN", "program": "our DFT code", "energy_above_hull_meV_per_atom": 18, "magnetic_order": "none"}, "notes_on_the_results": {"notes": ["Within 1.5 eV of the Fermi level the density of states, per eV and atom and averaged over about 0.1 eV, is highest (1.48) at the lower end of that range. Within 1.5 eV of the Fermi level it is lowest (0.016) at +0.65 eV."]}, "run_times": {"this_property": ["Our DFT code, r²SCAN single point with density of states (5 atoms, 9×9×9 k-mesh, 16×16×16 k-mesh for the density of states): 25 s on 4 vCPUs (AMD EPYC)."]}}